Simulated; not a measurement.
{"formula": "Ba6GaBr5", "space_group": "C2/m", "property": "band gap", "method": {"name": "HSE06, without phonons or spin–orbit coupling", "program": "dft", "known_error": "In our tests HSE06 closed several narrow gaps, of up to 0.3 eV, and an optical one of 0.75 eV. A zero can also be false where the real crystal has a lower symmetry."}, "notes": ["The calculation keeps the crystal's symmetry, so it could miss a gap that needs orbitals or charges to order, or atoms to pair."], "structure": {"cell": {"a": 8.219, "b": 14.123, "c": 8.149, "beta": 109.21}, "sites": [["Ba", "4i", 0.2392, 0, 0.7554], ["Ba", "8j", 0.2406, 0.1609, 0.2405], ["Ga", "2a", 0, 0, 0], ["Br", "2d", 0, 0.5, 0.5], ["Br", "4g", 0, 0.3349, 0], ["Br", "4h", 0, 0.1707, 0.5]], "relaxed_in": "r²SCAN+rVV10", "starting_structure": "a calculated one from the Alexandria database"}, "values": {"band_gap_eV": 0.0}, "ground_state": {"method": "r²SCAN+rVV10", "program": "dft", "energy_above_hull_meV_per_atom": 6, "band_gap_eV": 0.0, "magnetic_order": "none"}, "run_times": {"this_property": ["HSE06 single point with band energies (12 atoms, 36 k-points, bands at 9 k-points): 26 s on 32 vCPUs (Intel Xeon)."]}}